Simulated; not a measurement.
{"formula": "AuGeAs", "space_group": "C2", "property": "point defect", "of": {"defect": "O on As's site"}, "method": {"name": "HSE06 supercell at one k-point, with the atoms held where r²SCAN left them after a search in PBEsol, and corrected for its size", "program": "VASP 6.6.1, with our DFT code for the band gap and the permittivities, and pydefect 0.10.1 for the correction"}, "notes": ["Charges from +3 to −1 were calculated, in a supercell of 48 atoms whose images lie 9.8 Å apart. There, at one mean-value k-point, away from Γ, VASP relaxed 16 defect structures with PBEsol, and then, with r²SCAN, the best at each charge that the defect held. A relaxation stops, often at its first step in the second functional, once it is predicted to gain under 4 meV more in the first or 8 meV in the second, and that gain is counted. One that runs out of steps may have up to 50 meV left. The size correction (after Kumagai and Oba) uses a static permittivity of 16 to 35 by axis.", "VASP then ran HSE06 on three of the defect's structures and on the perfect cell, with the atoms held. Those are the states that were stable in r²SCAN or might become so, and the hybrid hasn't tested any other charge. The valence-band top is the perfect cell's highest level, moved by r²SCAN's step from its k-point to the true top, and the gap of 0.5 eV is HSE06's by our DFT code. These values leave out spin–orbit coupling, which hardly changes the ground state's gap.", "Only the nearest neighbours are listed, so longer bonds may be left out.", "A shallow level's depth isn't the hybrid's own, since the model takes its mass and permittivity from the study in r²SCAN."], "caution": "Some of these results are doubtful; see the notes after them.", "structure": {"cell": {"a": 7.51, "b": 6.267, "c": 6.338, "beta": 118.85}, "sites": [["Au", "4c", 0.2486, 0, 0.2468], ["Ge", "4c", 0.1858, 0.3693, 0.0791], ["As", "4c", 0.1853, 0.1255, 0.5851]], "relaxed_in": "r²SCAN", "starting_structure": "a calculated one from the Materials Project"}, "values": {"host_band_gap_eV": 0.45, "stable_charges": [1, 0], "transition_levels": [{"charges": "+1/0", "above_valence_band_eV": 0.45, "below_conduction_band_eV": 0.0, "kind": "shallow donor"}]}, "ground_state": {"method": "r²SCAN", "program": "our DFT code", "energy_above_hull_meV_per_atom": 36, "magnetic_order": "none"}, "notes_on_the_results": {"notes": ["As the Fermi level rises through the gap, the defect's charge goes from +1 to 0. (+1/0) is shallow: no deeper state of its electron was found, and a hydrogen-like model with a calculated band mass of 0.16 free-electron masses binds it by under 0.01 eV. No negative state was found to be stable in the gap (though the crossing (+1/−1) lies only 0.24 eV inside the conduction band).", "Counting from the valence-band top, the study from r²SCAN's energies, in the same gap, has (+1/0) shallow, under 0.01 eV from the conduction-band bottom by a hydrogen-like model.", "At a charge of +1, it has 1 As at 1.86 Å and 1 Ge at 1.92 Å, where As had 1 As at 2.45 Å, 1 Ge at 2.46 Å and 2 Au at 2.53 Å (of which 2 Au are now 2.88 Å away), and lies 0.5 Å off the site.", "In HSE06 some of the charge is in a band at a charge of 0, so that state is left out.", "These further numbers aren't settled. A state at a charge of 0 isn't counted, since some of the charge is in a band. If it is counted, then by HSE06's own states, at +1, 0 and −1, (+1/0) lies 0.17 eV inside the conduction band. The energy of so spread an electron depends on the cell. At its one k-point, the perfect crystal's lowest empty level lies 0.46 eV above the conduction-band bottom, and the electron gains up to 0.13 eV by exchange with itself.", "The remaining notes are on the crystal's structure and ground state.", "The crystal lies 36 meV per atom above another structure of this formula, one from our own calculations in space group Cc.", "In r²SCAN, a gap as narrow as this crystal's is often half the real one, or less."], "on_the_method": {"known_error": "Twenty donors' levels were 0.13 eV from measured ones on average, but the eight deeper than 0.1 eV were 0.3 off and the worst 1.2."}}, "run_times": {"this_property": ["Our DFT code, r²SCAN single point (6 atoms, 75 k-points): 8 s on 4 vCPUs (AMD EPYC).", "Our DFT code, HSE06 single point with band energies, 4 runs (6 atoms, 147 k-points): from 3.0 min (bands at 9 k-points) to 5.5 min (bands at 17 k-points) on 16 vCPUs (AMD EPYC), summing to 18 min.", "Our DFT code, r²SCAN single point with band energies (6 atoms, 144 k-points, bands at 4 k-points): 12 s on 4 vCPUs (AMD EPYC).", "Our DFT code, r²SCAN DFPT Γ-point phonons, permittivity and Born charges with their ground state (6 atoms, 300 k-points, 1,690-point k-mesh for the density and further k-points of its own for the field's response): 3.8 min on 16 vCPUs (AMD EPYC).", "pydefect, finite-size charge corrections, 17 runs: 2 to 3 s each on 4 vCPUs, summing to 38 s.", "Its runs, timed or not, include those on the perfect crystal, and the semilocal search for the defect's structures."]}}